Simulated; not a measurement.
{"formula": "SmSnF7", "space_group": "P2_1/c", "property": "lattice thermal conductivity", "of": {"temperature_K": 600}, "method": {"name": "the phonons' Boltzmann equation with three-phonon, four-phonon and isotope scattering, and wave-like tunnelling between branches, on forces from r²SCAN", "program": "Our DFT code, phono3py 4.13 and FourPhonon 1.3, with our own scripts for the force constants", "known_error": "In our test of r²SCAN near 300 K on 7 crystals with such strongly damped phonons, it was typically a factor of 1.4 from the measured value, and mostly too low."}, "notes": ["The crystal is taken as perfectly ordered, and any mixing of its elements on one kind of site, as in a solid solution, would usually lower the conductivity, and greatly if their masses differ widely.", "The conductivity is a mean over directions, for the perfect lattice as it is at 0 K, whether or not that survives to this temperature.", "The force constants were fitted to the forces in 70 randomly displaced supercells, with Born charges found by perturbation theory in our DFT code with r²SCAN.", "The strongest bonds set the cubic forces' share, which says little of a loosely held atom.", "The carriers' medians are weighted by the heat that each mode carries, and that of the free path needn't be the product of the other two. These medians follow whichever modes still carry the heat, so more scattering can raise them.", "Branches are counted from the lowest at each wavevector.", "The phonons' mesh has 135 wavevectors, and a listed mode's share of the heat is that of all its equivalent wavevectors together. The modes nearest Γ also stand for the longer waves that the mesh misses, so their shares, and those of the lowest frequencies, depend on the mesh. The four-phonon rates are sampled at random, so the lifetime and share of a mode that is scattered mostly that way can be far off.", "Tunnelling between branches is in the conductivity, and is left out of the shares of the heat and of the medians.", "The 4f levels of Sm, which scatter phonons and hold heat in a real crystal, are left out.", "An element's sites are numbered in the order in which the structure lists them.", "Wavevectors q are in the reciprocal axes of the conventional cell.", "Our tests of these vibrations against measurement had no crystal with a partly filled 4f shell in the core.", "The values leave out spin–orbit coupling.", "The remaining notes are on the crystal's structure and ground state.", "Sm is calculated as trivalent, with its 4f electrons held in the core, so their moment and levels are left out. Its PAW file is pslibrary's, regenerated with an added f projector that was set by agreement with VASP.", "Sm's empty 4f level may really lie below the conduction band, and narrow the gap.", "The gap in r²SCAN is usually too narrow, unless a real 4f level lies inside it.", "The ground state's values with spin–orbit coupling are our DFT code's without it, plus the changes that VASP finds in r²SCAN, since our DFT code can't add it with our PAW files that hold 4f electrons in the core."], "caution": "Some of these results are doubtful; see the notes after them.", "values": {"conductivity_W_per_m_K": 1.3, "conductivity_by_axis_W_per_m_K": {"a": 1.3, "b": 1.3, "c": 1.4}, "isotopically_pure_conductivity_W_per_m_K": 1.3, "conductivity_in_100_nm_grains_W_per_m_K": 1.2, "conductivity_by_axis_within_one_100_nm_grain_W_per_m_K": {"a": 1.2, "b": 1.2, "c": 1.3}, "frequency_below_which_heat_is_carried_in_100_nm_grains_cm-1": {"50%": 43, "90%": 174}, "percent_of_heat_by_the_lowest_three_branches_in_100_nm_grains": 76, "lattice_thermal_diffusivity_mm2_per_s": 0.52, "isochoric_heat_capacity_MJ_per_m3_K": 2.6, "heat_carriers": {"median_free_path_nm": 10, "median_speed_km_per_s": 2.7, "median_lifetime_ps": 3.8, "percent_of_heat_capacity_that_carries_half_the_heat": 0.45}, "frequency_below_which_heat_is_carried_cm-1": {"50%": 38, "90%": 139}, "percent_of_heat_by_frequency_cm-1": {"0 to 50": 67, "50 to 100": 19, "100 to 150": 4, "150 to 200": 2, "200 to 250": 2, "250 to 300": 1, "over 300": 5}, "percent_of_heat_by_branch": {"1": 38, "2": 28, "3": 14, "4": 1, "5": 1, "6": 1, "7 to 108": 18}, "modes_that_carry_the_most_heat": [{"branch": 1, "at": "q = (1/5, 1/9, −1/3)", "equivalent_wavevectors": 4, "frequency_cm-1": 23, "speed_km_per_s": 3.4, "lifetime_ps": 10, "percent_of_heat": 6.1}, {"branch": 1, "at": "q = (0, 1/9, 1/3)", "equivalent_wavevectors": 4, "frequency_cm-1": 25, "speed_km_per_s": 2.8, "lifetime_ps": 8.6, "percent_of_heat": 3.3}, {"branch": 1, "at": "q = (1/5, 1/9, 0)", "equivalent_wavevectors": 4, "frequency_cm-1": 27, "speed_km_per_s": 3.2, "lifetime_ps": 7.2, "percent_of_heat": 3.2}, {"branch": 2, "at": "q = (1/5, 1/9, 0)", "equivalent_wavevectors": 4, "frequency_cm-1": 32, "speed_km_per_s": 3.6, "lifetime_ps": 5.4, "percent_of_heat": 3.2}, {"branch": 1, "at": "q = (1/5, 0, −1/3)", "equivalent_wavevectors": 2, "frequency_cm-1": 23, "speed_km_per_s": 3.0, "lifetime_ps": 11, "percent_of_heat": 3.2}, {"branch": 2, "at": "q = (0, 1/9, 1/3)", "equivalent_wavevectors": 4, "frequency_cm-1": 38, "speed_km_per_s": 3.8, "lifetime_ps": 4.5, "percent_of_heat": 3.2}, {"branch": 1, "at": "q = (0, 1/9, 0)", "equivalent_wavevectors": 2, "frequency_cm-1": 15, "speed_km_per_s": 2.4, "lifetime_ps": 26, "percent_of_heat": 3.0}, {"branch": 2, "at": "q = (1/5, 1/9, −1/3)", "equivalent_wavevectors": 4, "frequency_cm-1": 28, "speed_km_per_s": 2.7, "lifetime_ps": 7.8, "percent_of_heat": 3.0}], "heat_capacity_weighted_anharmonic_linewidth_percent_of_frequency": 7.5, "cubic_forces_at_classical_thermal_displacements_percent_of_harmonic": 26, "four_phonon_percent_of_heat_carrying_phonons_scattering": 21, "tunnelling_percent_of_conductivity": 45}, "structure": {"cell": {"a": 9.046, "b": 5.63, "c": 12.172, "beta": 117.96}, "sites": [["Sm", "4e", 0.1877, 0.2413, 0.265], ["Sn", "4e", 0.2726, 0.7445, 0.0425], ["F", "4e", 0.027, 0.7394, 0.9464], ["F", "4e", 0.035, 0.5935, 0.7316], ["F", "4e", 0.2572, 0.5483, 0.1713], ["F", "4e", 0.2708, 0.0255, 0.1382], ["F", "4e", 0.2814, 0.0487, 0.4563], ["F", "4e", 0.2893, 0.5515, 0.4175], ["F", "4e", 0.4822, 0.231, 0.3611]], "relaxed_in": "r²SCAN", "starting_structure": "a calculated one from the Materials Project"}, "ground_state": {"method": "r²SCAN", "program": "our DFT code", "energy_above_hull_meV_per_atom": 0, "magnetic_order_without_4f_moments": "none"}, "notes_on_the_results": {"notes": ["The conductivity would be 17% higher without four-phonon scattering, and unchanged in the relaxation-time approximation.", "Our own correction for the longest sound waves, which phono3py's mesh samples poorly, gives 11% of the conductivity.", "The grains' walls are taken to scatter every phonon. The conductivity in grains includes 0.60 W/(m K) of tunnelling, which was calculated again with the walls' scattering added to the modes' widths. The values by axis within one grain include tunnelling.", "Tunnelling isn't calculated again for the mean values without four-phonon scattering and with one isotope of each element, but is held at 0.60 W/(m K).", "By the fitted force constants, the lowest optical mode at Γ is 56 cm⁻¹, with 73% of its kinetic energy on F (24% on F5 and 18% on F6) and 21% on Sm; and the lowest mode of the waves that double the cell, at q = (1/2, 0, 0), is 35 cm⁻¹, moving the atoms mostly along b, with 40% of its kinetic energy on Sm, 31% on F and 29% on Sn. Under 40 cm⁻¹ the fit can be off by tens of cm⁻¹, and can hide a weak instability. A mode can be low because its atoms are heavy, so these shares needn't show which atom is held most loosely.", "At 600 K its phonons are strongly damped. Heat then also shifts their frequencies, which is left out, and can change the value by a third or more.", "A separate calculation of its harmonic spectrum, by frozen waves, found no imaginary mode at its own wavevectors.", "The remaining notes are on the crystal's structure and ground state.", "Learned potentials relaxed some other structures of this formula and put them higher, and DFT didn't calculate them, so one may still be lower."]}, "run_times": {"this_property": ["Drawing of randomly displaced supercells: 3 s on 4 vCPUs (AMD EPYC).", "Our DFT code, r²SCAN single point, 74 runs: from 9 s (108 atoms, 3 k-points) to 61 s (180 atoms, 4 k-points) on 16 vCPUs, summing to 32 min.", "Our DFT code, r²SCAN DFPT permittivity and Born charges with their ground state (36 atoms, 24 k-points): 6.2 min on 16 vCPUs (Intel Xeon).", "phono3py and FourPhonon, phonon Boltzmann transport with three-phonon scattering and randomly sampled four-phonon processes, after a fit of force constants to given forces (36 atoms, 135 three-phonon q-points): 9.9 min on 16 vCPUs (AMD EPYC).", "Together these used 13 vCPU-hours."]}}